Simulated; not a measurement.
{"series": "Binding of F⁻, to give Sb(III) with n × fluoride, at a net charge of +3 − n", "what_changes": "the number of ligands, n", "about": "These values are gathered from the members' own records, and the series may have further members that aren't given here. A pair of members is compared in the methods that have both. The methods disagree on it if two put it in opposite orders, each by more than any stated margin, and it's otherwise too close to tell if one is within that margin. Signs are counted likewise. A percentage is null where the mean size is within the margin. Agreement between methods doesn't show that they're right.", "quantities": [{"quantity": "log₁₀ K of binding, with 12 outer waters", "methods_and_checks": ["Single points in def2-TZVPD and SMD water, with any CCSD(T) in a local approximation (DLPNO) and near its basis limit, on B3LYP-D4's structures and vibrations of the lowest forms that a learned potential proposed, at 25 °C. Any CCSD(T) has ωB97M-V's outer waters. All methods share their arrangements, which scatter by about 6 kJ/mol a solute, so small differences between members may be chance. Against 553 binding constants that were measured, or follow from measured constants, ωB97M-V's values with 12 outer waters were 2.5 powers of ten off on average (50% of their mean size), with a mean error of +1.8. The other methods' average misses were: PBE0-D3(BJ) 3.3, r²SCAN-D4 2.9, CCSD(T) 2.5 (on 131). Between like-charged cases that differ only in the ion or the ligand, the 2741 changes were off by 67% of their measured mean size, and 92% of the 1754 of a power of ten or more had the right sign. Within one oxidation state, the 2708 changes were off by 67% of their measured mean size, and 92% of the 1736 of a power of ten or more had the right sign. The check of ωB97M-V, whose marks were 2 powers of ten, 50% and 85%, was missed."], "members": [{"member": "n = 4", "note": "[SbF₃(H₂O)₂] + F⁻ ⇌ [SbF₄(H₂O)]⁻ + H₂O.", "ωB97M-V": 2.8, "PBE0-D3(BJ)": 1.8, "r²SCAN-D4": 2.3, "CCSD(T)": 3.7}, {"member": "n = 5", "note": "[SbF₄(H₂O)]⁻ + F⁻ ⇌ [SbF₅]²⁻ + H₂O.", "ωB97M-V": -3.5, "PBE0-D3(BJ)": -3.8, "r²SCAN-D4": -4.0, "CCSD(T)": -3.5}], "agreement": {"margin": 0.5, "all methods": {"on_each_member's_sign": {"agree": 2, "disagree": 0}, "on_each_pair's_order": {"agree": 1, "disagree": 0}}, "PBE0-D3(BJ) against ωB97M-V": {"on_each_member's_sign": {"agree": 2, "disagree": 0}, "on_each_pair's_order": {"agree": 1, "disagree": 0}, "mean_difference": -0.65, "mean_absolute_difference_as_percent_of_the_mean_size": 20.6, "mean_absolute_difference_in_changes_between_members_as_percent_of_their_mean_size": 11.1}, "r²SCAN-D4 against ωB97M-V": {"on_each_member's_sign": {"agree": 2, "disagree": 0}, "on_each_pair's_order": {"agree": 1, "disagree": 0}, "mean_difference": -0.5, "mean_absolute_difference_as_percent_of_the_mean_size": 15.9, "mean_absolute_difference_in_changes_between_members_as_percent_of_their_mean_size": 0.0}, "CCSD(T) against ωB97M-V": {"on_each_member's_sign": {"agree": 2, "disagree": 0}, "on_each_pair's_order": {"agree": 1, "disagree": 0}, "mean_difference": 0.45, "mean_absolute_difference_as_percent_of_the_mean_size": 14.3, "mean_absolute_difference_in_changes_between_members_as_percent_of_their_mean_size": 14.3}}}, {"quantity": "log₁₀ K of binding, with no outer waters", "methods_and_checks": ["Single points in def2-TZVPD and SMD water, with any CCSD(T) in a local approximation (DLPNO) and near its basis limit, on B3LYP-D4's structures and vibrations of the lowest forms that a learned potential proposed, at 25 °C. Each species' form was chosen by ωB97M-V, allowing for outer waters, and so needn't be its lowest without them, or in another method. Against 553 binding constants that were measured, or follow from measured constants, ωB97M-V's values with no outer waters were 9.3 powers of ten off on average (185% of their mean size), with a mean error of +9.3. The other methods' average misses were: PBE0-D3(BJ) 10.0, r²SCAN-D4 10.1, LC-ωPBE-D3(BJ) 10.4, CCSD(T) 9.1 (on 188). Between like-charged cases that differ only in the ion or the ligand, the 2741 changes were off by 121% of their measured mean size, and 93% of the 1754 of a power of ten or more had the right sign. Within one oxidation state, the 2708 changes were off by 120% of their measured mean size, and 93% of the 1736 of a power of ten or more had the right sign. The check of ωB97M-V, whose marks were 2 powers of ten, 50% and 85%, was missed."], "members": [{"member": "n = 4", "note": "[SbF₃(H₂O)₂] + F⁻ ⇌ [SbF₄(H₂O)]⁻ + H₂O.", "ωB97M-V": 13.3, "PBE0-D3(BJ)": 13.4, "r²SCAN-D4": 14.5, "LC-ωPBE-D3(BJ)": 12.9, "CCSD(T)": 14.2}, {"member": "n = 5", "note": "[SbF₄(H₂O)]⁻ + F⁻ ⇌ [SbF₅]²⁻ + H₂O.", "ωB97M-V": 8.5, "PBE0-D3(BJ)": 8.4, "r²SCAN-D4": 9.7, "LC-ωPBE-D3(BJ)": 7.9, "CCSD(T)": 8.4}], "agreement": {"margin": 0.5, "all methods": {"on_each_member's_sign": {"agree": 2, "disagree": 0}, "on_each_pair's_order": {"agree": 1, "disagree": 0}}, "PBE0-D3(BJ) against ωB97M-V": {"on_each_member's_sign": {"agree": 2, "disagree": 0}, "on_each_pair's_order": {"agree": 1, "disagree": 0}, "mean_difference": 0.0, "mean_absolute_difference_as_percent_of_the_mean_size": 0.9, "mean_absolute_difference_in_changes_between_members_as_percent_of_their_mean_size": 4.2}, "r²SCAN-D4 against ωB97M-V": {"on_each_member's_sign": {"agree": 2, "disagree": 0}, "on_each_pair's_order": {"agree": 1, "disagree": 0}, "mean_difference": 1.2, "mean_absolute_difference_as_percent_of_the_mean_size": 11.0, "mean_absolute_difference_in_changes_between_members_as_percent_of_their_mean_size": 0.0}, "LC-ωPBE-D3(BJ) against ωB97M-V": {"on_each_member's_sign": {"agree": 2, "disagree": 0}, "on_each_pair's_order": {"agree": 1, "disagree": 0}, "mean_difference": -0.5, "mean_absolute_difference_as_percent_of_the_mean_size": 4.6, "mean_absolute_difference_in_changes_between_members_as_percent_of_their_mean_size": 4.2}, "CCSD(T) against ωB97M-V": {"on_each_member's_sign": {"agree": 2, "disagree": 0}, "on_each_pair's_order": {"agree": 1, "disagree": 0}, "mean_difference": 0.4, "mean_absolute_difference_as_percent_of_the_mean_size": 4.6, "mean_absolute_difference_in_changes_between_members_as_percent_of_their_mean_size": 20.8}}}, {"quantity": "the product's shortest bond from the centre to that ligand, in Å", "methods_and_checks": ["B3LYP-D4 in C-PCM water, with no outer waters. Each species' form was chosen by ωB97M-V, allowing for outer waters, and so needn't be its lowest without them, or in another method."], "members": [{"member": "n = 4", "note": "In [SbF₄(H₂O)]⁻.", "B3LYP-D4": 1.998}, {"member": "n = 5", "note": "In [SbF₅]²⁻.", "B3LYP-D4": 2.015}]}]}